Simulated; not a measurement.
{"step": "cyclo[CCCH2CHCHCCH2CH]* + O* → cyclo[CCCH2CHCHCCHCH]* + OH*", "face": "Rh(111)", "about": "Part of a network of reactions for the thermal atomic layer deposition of Rh on itself. The slab was cut from the crystal at rev-vdW-DF2's lattice (a = 3.811 Å), and is 6.6 Å thick, with its lowest 50% of atoms held. In rev-vdW-DF2's tests of this slab with Cl, CO and an adatom, a finer k-mesh than the energies' moved an energy of adsorption by up to 0.01 eV (0.6%), a wider cell (where the site was the same) by 0.04 eV (2.1%), and more held layers by 0.06 eV (3.0%), where the percentages are of those energies' mean size. The clean slab has no moment in rev-vdW-DF2, but r²SCAN+rVV10 has a magnetic state that is 3 meV an atom lower, which isn't used.", "method": "Plane-wave PAW DFT in our DFT code. rev-vdW-DF2 made the structures and vibrations, from starts that learned potentials proposed, and r²SCAN+rVV10, optB88-vdW and RPBE are single points on those structures. optB88-vdW is close kin to rev-vdW-DF2, so their agreement shows little, and RPBE has no dispersion, so it binds large fragments too weakly. A star marks what is adsorbed. Each fragment is alone in its cell on a clean face, where a film that grows is crowded and rough. Energies are electronic, with no zero-point energy unless they say so. The slab is Rh64, with its lowest 32 atoms held, in a cell of 1.01 nm² by 22.5 Å, with a dipole correction. Its k-mesh is 2×2 shifted for structures and 3×3 shifted for energies, which are extrapolated from a Gaussian smearing of 0.2 eV. Each energy had a search for lower electronic states. rev-vdW-DF2's also tested for a magnet, and the other methods have spin only where it found one. Wavenumbers are with the slab held still, so by the reduced mass the stretch of a bond to one of its atoms is too low, by up to about half where that atom is much the lighter. Reactants and products are each at their lowest found, and apart, from runs that aren't among those timed here. Atoms count as bonded within 1.22 times the sum of their covalent radii plus 0.1 Å, and hollows of different stacking aren't told apart.", "search": "The learned potential PET-MAD began 18 scans and 40 guesses with the bonds half made, and refined the lowest, which it also tried at 24 other places. Another learned potential climbed from 32 copies of the lowest tops. DFT tried 2 of the lowest paths, and a lower one may exist. Moves between sites and conformers are taken to be faster than the step. One calculator jumped between all these structures, which is the likely cause of any warning on its trajectory's energy.", "known_errors": ["Against 15 barriers of small molecules on Ru, Rh, Ir and NiAl, derived from measurements (three are those of functionals that match molecular beams, one of them RPBE), the mean absolute error was 0.41 eV (46% of the mean size) in rev-vdW-DF2, 0.50 (55%) in r²SCAN+rVV10, 0.35 (39%) in optB88-vdW and 0.16 (18%) in RPBE. On average rev-vdW-DF2 put the 7 from the gas 0.56 eV (77%) too low, the 5 splittings on the surface 0.29 eV (31%) too low and the 3 recombinations 0.28 eV (22%) too high. In rev-vdW-DF2, 29 differences between them of over 0.2 eV (0.87 on average) were 58% off, and 86% had the right sign. So rev-vdW-DF2 missed our pass mark (0.2 eV and 25%, with differences under 50% off and 85% right in sign). RPBE met it. Trends between faces are barely tested. No measured case had a halogen, a precursor or a large ligand, or was on Mo or a silicide.", "A random 162 steps were searched again on PET-MAD alone, about three times as hard and from another seed. In rev-vdW-DF2 its top was over 0.1 eV lower (about 14% of a typical barrier) in 24, and that much higher in 11. Only 10 of the lower ones were converged saddles that lead to the products, and those were at most 0.5 eV lower.", "As a test of the program alone, VASP made r²SCAN+rVV10 single points on the same structures for 1099 steps of smaller fragments without spin. Its barriers differed from our DFT code's by a mean 0.004 eV (0.6% of their mean size), and by at most 0.03."], "outcome": "The top is a saddle that was converged on DFT's forces, with a negative curvature along its mode. DFT relaxations from its two sides gave the structures before and after it. Those could stop at 0.05 eV/Å, so either may be a shelf and no true minimum.", "top_above_the_reactants_eV": {"rev-vdW-DF2": 1.17, "r²SCAN+rVV10": 1.24, "optB88-vdW": 1.22, "RPBE": 1.27, "range": "0.10 eV, 8% of their mean size (0.07 eV without RPBE)"}, "reaction_energy_eV": {"rev-vdW-DF2": 0.0, "r²SCAN+rVV10": -0.08, "optB88-vdW": 0.07, "RPBE": 0.11, "range": "0.19 eV, of values near zero (0.15 eV without RPBE)", "signs": "differ"}, "rates": {"about": "By transition-state theory, at kT/h over the highest in free energy of the top and the two sides, with no tunnelling, diffusion or count of equivalent paths. Where two fragments meet, a constant is per site, and is to be multiplied by both coverages. The adsorbate's atoms vibrate harmonically on a rigid slab, with imaginary modes and those under 50 cm⁻¹ raised to that, which understates the entropy of what is loosely bound.", "°C": [200, 300, 400], "forward": {"rev-vdW-DF2_zero_point_change_to_the_top_eV": -0.17, "rev-vdW-DF2_prefactor_over_the_top_at_300_°C_per_s": "1.2e+13", "log10_rate_constant_per_s": {"rev-vdW-DF2": [2.4, 4.3, 5.7], "r²SCAN+rVV10": [1.6, 3.7, 5.2], "optB88-vdW": [1.8, 3.8, 5.3], "RPBE": [1.3, 3.4, 4.9], "range": [1.1, 0.9, 0.8], "range_without_RPBE": [0.8, 0.6, 0.5]}}, "backward": {"rev-vdW-DF2_zero_point_change_to_the_top_eV": -0.13, "rev-vdW-DF2_prefactor_over_the_top_at_300_°C_per_s": "2.9e+12", "log10_rate_constant_per_s": {"rev-vdW-DF2": [1.4, 3.3, 4.7], "r²SCAN+rVV10": [-0.2, 2.0, 3.6], "optB88-vdW": [1.6, 3.5, 4.8], "RPBE": [1.4, 3.3, 4.7], "range": [1.8, 1.5, 1.2], "range_without_RPBE": [1.8, 1.5, 1.2]}}}, "in_rev-vdW-DF2": {"apart": {"cyclo[CCCH2CHCHCCH2CH]*": "C to 2 Rh (×3); C to 1 Rh (×3)", "O*": "O to 3 Rh", "cyclo[CCCH2CHCHCCHCH]*": "C to 2 Rh (×2); C to 1 Rh (×4); C to 3 Rh", "OH*": "O to 3 Rh"}, "along_the_path": {"before": {"eV_against_the_top_on_the_structures_mesh": -1.14, "parting_C11–H13_Å": 1.1, "forming_H13–O16_Å": 2.33, "bonded": "C to 2 Rh (×3); C to 1 Rh (×3); O to 3 Rh"}, "top": {"eV_against_the_top_on_the_structures_mesh": 0.0, "parting_C11–H13_Å": 1.46, "forming_H13–O16_Å": 1.2, "bonded": "C to 2 Rh (×3); C to 1 Rh (×3); O to 3 Rh"}, "after": {"eV_against_the_top_on_the_structures_mesh": -1.04, "parting_C11–H13_Å": 3.97, "forming_H13–O16_Å": 0.98, "bonded": "C to 2 Rh (×3); C to 1 Rh (×3); C to 3 Rh; O to 2 Rh"}}, "at_the_top": {"bonds_to_the_slab_Å": {"C1–Rh(s)": [1.98, 2.17], "C2–Rh(s)": [2.03, 2.12], "C6–Rh(s)": [2.17], "C8–Rh(s)": [2.1], "C10–Rh(s)": [2.1, 2.1], "C14–Rh(s)": [2.2], "O16–Rh(s)": [2.02, 2.11, 2.32]}, "own_bonds_Å": {"C1–C2": 1.42, "C2–C3": 1.51, "C3–C6": 1.54, "C6–C8": 1.5, "C8–C10": 1.47, "C10–C11": 1.47, "C1–C14": 1.48, "C11–C14": 1.48, "H13–O16": 1.2}, "bader_charge_e": -1.1, "bader_charges_e": {"C1": -0.19, "C2": -0.18, "C3": 0.06, "C6": -0.08, "C8": -0.09, "C10": -0.19, "C11": -0.12, "C14": -0.05, "O16": -0.88}, "work_function_eV": {"clean": 5.43, "with_it": 4.51}, "d_band_centre_of_the_bonded_atoms_when_clean_eV": -1.77, "largest_move_of_a_slab_atom_Å": 0.21, "wavenumbers_cm-1": "1510i 169 180 195 256 288 293 350 360 394 412 421 432 454 503 528 576 588 659 727 752 801 812 855 866 906 934 950 988 1004 1039 1092 1122 1140 1182 1227 1240 1265 1288 1314 1320 1401 2867 2936 2938 2974 2984 3025", "structure_Å": "C1 0.00 0.00 1.58; C2 1.41 0.04 1.67; C3 2.32 -0.55 2.72; H4 1.76 -0.76 3.65; H5 3.11 0.18 2.97; C6 2.96 -1.84 2.18; H7 3.87 -2.14 2.72; C8 2.01 -2.98 1.99; H9 2.18 -3.87 2.61; C10 0.62 -2.61 1.66; C11 -0.45 -2.21 2.57; H12 -0.31 -2.37 3.66; H13 -1.38 -3.28 2.23; C14 -1.01 -0.90 2.15; H15 -1.82 -0.46 2.75; O16 -1.80 -4.14 1.51; Rh(s) -0.46 1.16 0.04; Rh(s) 0.93 -1.27 0.08; Rh(s) 2.26 1.07 0.14; Rh(s) 3.67 -1.33 0.20; Rh(s) 2.35 -3.63 0.02; Rh(s) -0.33 -3.62 0.09; Rh(s) -1.81 -1.19 0.12; Rh(s) -1.76 -5.95 0.05; Rh(s) -3.10 -3.57 0.07"}}, "run_times": ["a search for a fragment's poses with the learned potential PET-MAD (79 atoms): 385 s on 16 vCPUs (AMD EPYC).", "a search for a step's saddles with the learned potential PET-MAD (80 atoms): 478 s on 16 vCPUs (AMD EPYC).", "rev-vdW-DF2 search for a saddle and its ends in our DFT code, with the learned potential PET-MAD choosing the steps (80 atoms): 1,168 s on 16 vCPUs (Intel Xeon).", "rev-vdW-DF2 relaxation of a slab in our DFT code (64 atoms): 27 s on 16 vCPUs (AMD EPYC).", "rev-vdW-DF2 single point on a slab in our DFT code, with a search for lower electronic states, 3 runs (64 to 80 atoms): 21 to 268 s each on 16 vCPUs (AMD EPYC).", "r²SCAN+rVV10 single point on a slab in our DFT code, with a search for lower electronic states, 2 runs (64 to 80 atoms): 103 to 146 s each on 16 vCPUs (AMD EPYC).", "optB88-vdW single point on a slab in our DFT code, with a search for lower electronic states, 2 runs (64 to 80 atoms): 43 to 56 s each on 16 vCPUs (AMD EPYC).", "RPBE single point on a slab in our DFT code, with a search for lower electronic states, 2 runs (64 to 80 atoms): 26 to 82 s each on 16 vCPUs (AMD EPYC, Intel Xeon).", "searches for saddles and their ends with a learned potential, and not DFT (80 atoms): 12 s on one shared H100.", "rev-vdW-DF2 force constants of an adsorbate by finite differences in our DFT code, 3 runs (80 atoms): 393 to 1,378 s each on 16 vCPUs (AMD EPYC, Intel Xeon)."]}